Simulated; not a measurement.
{"formula": "Na3PrNd2Te6", "space_group": "C2/m", "property": "effective masses", "method": {"name": "r²SCAN+rVV10 without spin–orbit coupling or phonons, as the bare bands' conductivity masses, averaged over each edge's carriers at 300 K", "program": "Our DFT code and BoltzTraP2 26.3.1", "known_error": "We have no test with 4f electrons in the core, and in our tests against HSE06 with spin–orbit coupling, r²SCAN's mean masses were 8% off for the electrons of 12 semiconductors and 13% off for the holes of nine, which were mostly too light."}, "notes": ["A carrier's mass is the harmonic mean over directions.", "The distance to the next band is the least at one k-point, among the states within 0.1 eV of the edge.", "Spin–orbit coupling on its heavy atoms can change the masses markedly.", "Real 4f levels, which are left out, can lie within the gap, and then take the place of a band edge.", "Coordinates of k are in the reciprocal axes of the conventional cell.", "The remaining notes are on the crystal's structure and ground state.", "Pr and Nd are calculated as trivalent, with their 4f electrons held in the core, so those moments and levels are left out. Their PAW files are pslibrary's, regenerated with an added f projector that was set by agreement with VASP.", "The gap in r²SCAN+rVV10 is typically 20 to 30% too narrow, by our tests.", "With spin–orbit coupling a gap in r²SCAN+rVV10 is usually too narrow, so it needn't be nearer the real one than the gap without.", "The ground state's values with spin–orbit coupling are our DFT code's without it, plus the changes that VASP finds in r²SCAN, since our DFT code can't add it with our PAW files that hold 4f electrons in the core."], "caution": "Some of these results are doubtful; see the notes after them.", "structure": {"cell": {"a": 7.841, "b": 13.58, "c": 7.884, "beta": 109.35}, "sites": [["Na", "2a", 0, 0, 0], ["Na", "4g", 0, 0.3339, 0], ["Pr", "2d", 0, 0.5, 0.5], ["Nd", "4h", 0, 0.1667, 0.5], ["Te", "4i", 0.2461, 0, 0.7438], ["Te", "8j", 0.2488, 0.3324, 0.7438]], "relaxed_in": "r²SCAN+rVV10", "starting_structure": "a calculated one from the Alexandria database"}, "values": {"electron_mass_mₑ": 0.44, "electron_masses_by_direction_mₑ": {"along b": 0.39, "along a": 0.39, "normal to the ab plane": 0.55}, "electron_density_of_states_mass_mₑ": 1.1, "effective_density_of_conduction_states_at_300_K_per_cm3": 3.1e+19, "conduction_bottom_at": "zone-boundary point k = (0.5, 0.5, −0.5)", "distance_to_the_next_conduction_band_eV": 0.28, "hole_mass_mₑ": 0.7, "hole_masses_by_direction_mₑ": {"along b": 0.61, "along a": 0.61, "normal to the ab plane": 0.99}, "hole_density_of_states_mass_mₑ": 1.3, "effective_density_of_valence_states_at_300_K_per_cm3": 3.9e+19, "valence_top_at": "Γ", "distance_to_the_next_valence_band_eV": 0.0}, "ground_state": {"method": "r²SCAN+rVV10", "program": "our DFT code", "energy_above_hull_meV_per_atom": 0, "magnetic_order_without_4f_moments": "none"}, "notes_on_the_results": {"notes": ["Two bands meet at the valence top, to within 5 meV.", "HSE06 puts the conduction bottom at zone-boundary point k = (0, 1, 0), so the electrons' masses may differ from these.", "The remaining notes are on the crystal's structure and ground state.", "The ground state's band edges weren't searched for again with spin–orbit coupling, so its gap with that may be too wide."]}, "run_times": {"this_property": ["Our DFT code, r²SCAN+rVV10 single point with band energies, 6 runs (12 atoms, 3×3×3 k-mesh): from 11 s (bands at 46 k-points) to 28 s (bands at 320 k-points) on 16 vCPUs, summing to 92 s.", "BoltzTraP2, band interpolation and Boltzmann transport (12 atoms, 6 bands, 802 irreducible k-points): 24 s on 4 vCPUs (AMD EPYC).", "Together these used 26 vCPU-minutes."]}}